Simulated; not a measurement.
{"formula": "C4H8CdO6", "space_group": "P2_1/c", "property": "one free layer's structure and bands, and the energy to peel it off the crystal", "method": {"name": "r²SCAN+rVV10, with HSE06 for the gap that is marked so", "program": "dft", "known_error": "In our tests its exfoliation energies lay within the wide scatter of measurements for three crystals and 35% under the one measurement for a fourth, the gaps of 11 monolayers were on average a fifth narrower than tunnelling spectra give on a substrate (which itself narrows them), and the ionisation energies of three dichalcogenides were within 0.15 eV of the usual values on a substrate, so that with the narrow gaps their affinities came out 0.4 to 0.6 eV too large, while wide-gap BN's ionisation energy was 1.5 eV too small. Those tests were all without HSE06."}, "notes": ["Energies are for each Å² that the layer has in the crystal.", "The layers touch through hydrogen atoms and may be held by hydrogen bonds, which hold none of the crystals in our tests.", "The layer's values leave out spin–orbit coupling.", "The shortest contact between the crystal's layers is H–O.", "The layer was relaxed with about 14 Å of vacuum between its images, keeping its symmetry, and wasn't tested for distortions or unstable vibrations.", "The space group and the ground state are the bulk crystal's, as are the sizes of the errors in the later notes, though their warnings about the method hold for the layer too.", "The remaining notes are on the crystal's structure and ground state.", "The gap in r²SCAN+rVV10 is typically 20 to 30% too narrow, by our tests."], "caution": "Some of these results are doubtful; see the notes after them.", "values": {"exfoliation_energy_meV_per_Å2": null, "exfoliation_energy_without_relaxing_the_layer_meV_per_Å2": 36.2, "layer_band_gap_eV": null, "layer_spacing_in_the_crystal_Å": 7.34, "shortest_contact_between_layers_Å": 1.67}, "structure": {"free_layer": {"layer_group_in_its_standard_setting": "p11a", "cell": {"a": 5.882, "b": 7.272, "gamma": 109.21}, "columns": ["element", "x", "y", "height_Å"], "atoms": [["Cd", 0.4115, 0.5208, -0.918], ["Cd", 0.9115, 0.0208, 0.918], ["H", 0.2893, 0.8993, -4.603], ["H", 0.003, 0.8133, -3.852], ["H", 0.1782, 0.174, -3.57], ["H", 0.4373, 0.1516, -2.844], ["H", 0.8596, 0.4787, -2.215], ["H", 0.5671, 0.9817, -1.126], ["H", 0.661, 0.2069, -0.761], ["H", 0.8694, 0.5087, -0.709], ["H", 0.3694, 0.0087, 0.709], ["H", 0.161, 0.7069, 0.761], ["H", 0.067, 0.4817, 1.126], ["H", 0.3596, 0.9787, 2.215], ["H", 0.9373, 0.6516, 2.844], ["H", 0.6782, 0.674, 3.57], ["H", 0.503, 0.3133, 3.852], ["H", 0.7893, 0.3993, 4.603], ["C", 0.1945, 0.88, -3.644], ["C", 0.2441, 0.0768, -2.966], ["C", 0.2746, 0.736, -2.84], ["C", 0.1275, 0.0595, -1.602], ["C", 0.6275, 0.5595, 1.602], ["C", 0.7746, 0.236, 2.84], ["C", 0.7441, 0.5768, 2.966], ["C", 0.6945, 0.38, 3.644], ["O", 0.1563, 0.5577, -2.884], ["O", 0.4672, 0.7982, -2.147], ["O", 0.754, 0.4446, -1.427], ["O", 0.0107, 0.8955, -1.152], ["O", 0.1511, 0.2138, -0.926], ["O", 0.6068, 0.0756, -0.371], ["O", 0.1068, 0.5756, 0.371], ["O", 0.6511, 0.7138, 0.926], ["O", 0.5107, 0.3955, 1.152], ["O", 0.254, 0.9446, 1.427], ["O", 0.9672, 0.2982, 2.147], ["O", 0.6563, 0.0577, 2.884]], "relaxed_in": "r²SCAN+rVV10"}, "bulk_crystal": {"cell": {"a": 7.104, "b": 14.671, "c": 7.925, "beta": 126.21}, "sites": [["Cd", "4e", 0.1012, 0.1971, 0.094], ["H", "4e", 0.0451, 0.5044, 0.199], ["H", "4e", 0.2299, 0.6597, 0.8281], ["H", "4e", 0.2526, 0.5738, 0.7256], ["H", "4e", 0.2638, 0.5687, 0.4076], ["H", "4e", 0.2907, 0.497, 0.0563], ["H", "4e", 0.406, 0.0595, 0.791], ["H", "4e", 0.4475, 0.1923, 0.941], ["H", "4e", 0.5462, 0.21, 0.8107], ["C", "4e", 0.0775, 0.6387, 0.12], ["C", "4e", 0.1856, 0.5523, 0.2444], ["C", "4e", 0.3613, 0.5082, 0.2199], ["C", "4e", 0.4169, 0.0621, 0.1857], ["O", "4e", 0.0293, 0.1915, 0.3345], ["O", "4e", 0.0899, 0.6586, -0.0269], ["O", "4e", 0.2381, 0.6414, 0.7141], ["O", "4e", 0.2755, 0.0398, 0.2258], ["O", "4e", 0.3765, 0.1297, 0.0695], ["O", "4e", 0.4574, 0.2375, 0.8552]], "relaxed_in": "r²SCAN+rVV10", "starting_structure": "a measured one from the Crystallography Open Database"}}, "ground_state": {"method": "r²SCAN+rVV10", "program": "dft", "energy_above_hull_meV_per_atom": 70, "magnetic_order": "none"}, "notes_on_the_results": {"notes": ["The state of the free layer is in doubt, since its cell was still changing at our limit on its steps. So the relaxed layer's figures are unreliable, and none is given as a value. Its structure is given as its runs left it.", "The layer changes its shape when it's freed, with atoms moving by up to 1.0 Å.", "Where the edges lie is less sure than the gap, since other valleys may come close.", "In HSE06, by the DFT code, at the same positions and without spin–orbit coupling, the layer's gap is 6.03 eV, direct or nearly so. The crystal's gap in HSE06 is 6.33 eV.", "The lowest empty level lies so near the vacuum's that it may be a diffuse state, which spreads out from the layer's faces. Its depth, and so the gap and the affinity, can depend much on the functional.", "The remaining notes are on the crystal's structure and ground state.", "The crystal's relaxation moved far from the starting structure."]}, "run_times": {"this_property": ["r²SCAN+rVV10 single point, 12 runs: from 12 s to 27 s (both of those: 76 atoms, 32 k-points) on 16 vCPUs (AMD EPYC), summing to 3.8 min.", "r²SCAN+rVV10 relaxation in a fixed cell, 14 runs: from 19 s (38 atoms, 16 k-points, cell with vacuum, 8 steps) to 71 s (76 atoms, 32 k-points, 13 steps) on 16 vCPUs (AMD EPYC), summing to 7.2 min.", "r²SCAN+rVV10 single point with band energies, 2 runs (38 atoms, 16 k-points, cell with vacuum): 20 s (bands at 21 k-points) and 38 s (bands at 68 k-points) on 16 vCPUs (AMD EPYC).", "HSE06 single point with band energies (38 atoms, 9 k-points, bands at 1 k-point, cell with vacuum): 48 s on 32 vCPUs (AMD EPYC).", "HSE06 single point (76 atoms, 10 k-points): 19 s on 32 vCPUs (AMD EPYC).", "Together these used 3.8 vCPU-hours."]}}